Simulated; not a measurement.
{"formula": "ZrS3", "space_group": "P2_1/m", "property": "surface energy and band edges", "of": {"face": "(1 0 1)", "termination": "S, with ZrS at 1.71 Å, S at 2.83 Å and S at 4.21 Å beneath it as cut"}, "method": {"name": "r²SCAN+rVV10 on a slab, with HSE06 for the band edges that are marked so", "program": "dft", "known_error": "In our tests on ten faces, ionisation energies were on average 0.4 eV off in HSE06 and 0.8 in r²SCAN, and up to 1.1 and 1.7 too low (MgO), and seven faces' affinities 0.3 and 0.4 eV off on average, and up to 0.9 and 1.2; the surface energy is untested."}, "notes": ["Layers, chains or molecules can stay where the learned potential left them, with forces under the limit, so the outer atoms' moves are unsure.", "The cut isn't flat, but goes round some atoms.", "The cut breaks 5.0 Zr–S (2.73 Å) bonds per nm², for the two new faces together.", "The slab is bare and stoichiometric. A learned potential (PET-OMat) chose its cut and starting positions, from which r²SCAN+rVV10 relaxed it, with its middle held. A reconstruction may have been missed.", "The remaining notes are on the crystal's structure and ground state.", "The gap in r²SCAN+rVV10 is typically 20 to 30% too narrow, by our tests."], "values": {"surface_energy_J_per_m2": 0.46, "ionisation_energy_eV": 6.0, "electron_affinity_eV": 4.56, "ionisation_energy_hse06_eV": 6.32, "electron_affinity_hse06_eV": 4.34, "gap_at_face_eV": 1.44, "tensile_surface_stress_averaged_over_directions_N_per_m": 0.3, "outer_atoms_move_out_from_slab_middle_A": {"S": -0.08}}, "structure": {"cell": {"a": 5.147, "b": 3.637, "c": 9.014, "beta": 97.38}, "sites": [["Zr", "2e", 0.2153, 0.25, 0.3453], ["S", "2e", 0.0274, 0.25, 0.8284], ["S", "2e", 0.626, 0.25, 0.8316], ["S", "2e", 0.7375, 0.25, 0.4456]], "relaxed_in": "r²SCAN+rVV10", "starting_structure": "a calculated one from the Materials Project", "slab": {"atoms": 40, "thickness_A": 21.0, "surface_cell": {"a": 3.64, "b": 10.94, "gamma": 90.0}}}, "ground_state": {"method": "r²SCAN+rVV10", "program": "dft", "energy_above_hull_meV_per_atom": 0, "magnetic_order": "none"}, "notes_on_the_results": {"notes": ["Another cut of this face gives 0.41 J/m²."]}, "run_times": {"this_property": ["The learned potential PET-OMat, first guess at the structure, which DFT may not use (8 atoms): 8 s on 4 vCPUs (AMD EPYC).", "The learned potential PET-OMat, screening and relaxations of candidate slabs, 3 runs (at most 128 atoms): from 48 s (1 face) to 2.7 min (13 faces) on 16 vCPUs (AMD EPYC), summing to 4.5 min.", "r²SCAN+rVV10 relaxation in a fixed cell, 8 runs (cell with vacuum): from 29 s (24 atoms, 20 k-points, 2 steps) to 4.7 min (32 atoms, 10 k-points, 8 steps) on 16 vCPUs (AMD EPYC), summing to 16 min.", "r²SCAN+rVV10 single point, 9 runs: from 5 s (8 atoms, 72 k-points) to 99 s (32 atoms, 4 k-points, cell with vacuum) on 4 vCPUs (AMD EPYC), summing to 5.3 min.", "r²SCAN+rVV10 single point, 6 runs (cell with vacuum): from 15 s (24 atoms, 24 k-points) to 51 s (48 atoms, 12 k-points) on 16 vCPUs (AMD EPYC), summing to 3.0 min.", "r²SCAN+rVV10 single point with band energies, 4 runs (cell with vacuum): from 25 s (24 atoms, 24 k-points, bands at 33 k-points) to 1.9 min (48 atoms, 12 k-points, bands at 21 k-points) on 16 vCPUs (AMD EPYC), summing to 4.5 min.", "r²SCAN+rVV10 single point with band energies, 2 runs (8 atoms, bands at 1 k-point): 8 s (50 k-points) and 11 s (96 k-points) on 4 vCPUs (AMD EPYC).", "HSE06 single point with band energies (8 atoms, 96 k-points, bands at 3 k-points): 45 s on 16 vCPUs (AMD EPYC).", "HSE06 single point, 4 runs (cell with vacuum): from 49 s (16 atoms, 12 k-points) to 4.8 min (24 atoms, 8 k-points) on 16 vCPUs (AMD EPYC), summing to 14 min.", "Together these used 12 vCPU-hours.", "These runs were for 4 cuts of its faces together."]}}